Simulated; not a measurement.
{"formula": "ZnAs2", "space_group": "I4_122", "property": "piezoelectric response", "method": {"name": "r²SCAN, from the Berry phases and stresses of strained cells, the Born charges and the vibrations at Γ, at 0 K", "program": "dft", "known_error": "In our tests of r²SCAN on three crystals like wurtzite, d₃₃ was 2 to 20% from the measured one, and a soft crystal's coefficients, or those whose electrons' and atoms' parts largely cancel, can be much further off."}, "notes": ["The coefficients are the independent ones of one domain, in Voigt's notation, with x along a and y in the plane of a and b. e is for a held strain, and d for a free crystal. Both change sign in the inverted crystal."], "caution": "Some of these results are doubtful; see the notes after them.", "structure": {"cell": {"a": 7.655, "c": 4.396}, "sites": [["Zn", "4a", 0, 0, 0], ["As", "8f", 0.4504, 0.25, 0.125]], "relaxed_in": "r²SCAN", "starting_structure": "a calculated one from the Alexandria database"}, "values": {"largest_longitudinal_e_C_per_m2": 0.0, "largest_longitudinal_d_pC_per_N": 0.0, "largest_shear_d_pC_per_N": 7.4, "size_of_hydrostatic_d_pC_per_N": 0.0, "largest_longitudinal_g_mV_m_per_N": 0.0, "largest_thickness_coupling_k2_percent": 0.0, "largest_shear_thickness_coupling_k2_percent": 0.6, "largest_clamped_film_e31f_C_per_m2": 0.35, "largest_harvesting_figure_GPa": 0.68, "e_C_per_m2": {"e14": -0.33}, "d_pC_per_N": {"d14": -7.4}, "elastic_constants_GPa": {"C11": 72.1, "C12": 49.3, "C13": 33.5, "C33": 111, "C44": 44.2, "C66": 53.4}}, "ground_state": {"method": "r²SCAN", "program": "dft", "energy_above_hull_meV_per_atom": 82, "magnetic_order": "none"}, "notes_on_the_results": {"notes": ["Its symmetry allows a shear response alone, and no longitudinal one. Of e₁₄, +0.03 comes from the electrons with the atoms held, and −0.36 from the atoms' shifts, to which the vibration at 195 cm⁻¹ (84% As and 16% Zn, by kinetic energy) gives −0.37.", "A plate's most nearly longitudinal thickness vibration has a coupling k² of under 0.1%, however the plate is cut. A shear thickness vibration's k² is up to 0.6%, with the normal along (x, y, z) = (0.58, 0.58, 0.58). Its motion is along (x, y, z) = (0.71, −0.71, 0.00), with an e of 0.15 C/m² in size and a stiffness at zero field of 22.3 GPa. The static permittivity along that normal is 19.9.", "In a film that its substrate holds in the plane, the transverse coefficient e₃₁,f, which is the charge on its faces for a stretch in the plane, is up to 0.35 C/m² in size, with the film's normal along (x, y, z) = (0.42, 0.89, 0.16). With that normal, e₃₁,f is +0.35 C/m² for a stretch along (x, y, z) = (0.61, −0.41, 0.68), against −0.28 for one across that. Of the +0.35, −0.03 comes from the electrons with the atoms held, and +0.38 from the atoms' shifts, to which the vibration at 195 cm⁻¹ (84% As and 16% Zn, by kinetic energy) gives +0.40. The harvesting figure e₃₁,f²/ε is up to 0.68 GPa, with the normal along (x, y, z) = (0.42, 0.89, 0.16), where the film's relative permittivity is 19.7.", "The largest shear coefficient of any cut is 7.4 pC/N in size, with the field along any direction normal to c, and the shear in the plane normal to the field. The crystal isn't polar, so an equal pressure on all sides gives no polarisation.", "A run warned that its k-mesh is coarse for the Berry phase, since the states at two neighbouring points overlap by only 0.72. So e and the figures that follow from it may be off, by an amount that we haven't tested.", "The remaining notes are on the crystal's structure and ground state.", "The crystal lies 82 meV per atom above another structure of this formula, a measured one (COD 2106677) in space group P2_1/c.", "At its size, the gap in r²SCAN is typically 20 to 40% too narrow, by our tests, and can be under half the real one."]}, "run_times": {"this_property": ["r²SCAN DFPT Γ-point phonons, permittivity and Born charges with their ground state (6 atoms, 160 k-points, 360-point k-mesh for the density and further k-points of its own for the field's response): 3.0 min on 16 vCPUs (Intel Xeon).", "r²SCAN single point with Berry-phase polarisation, 5 runs (6 atoms, 8×8×8 k-mesh): 24 s to 1.7 min each on 4 vCPUs (Intel Xeon), summing to 4.8 min.", "Together these used 68 vCPU-minutes."]}}